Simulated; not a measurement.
{"fragment": "Hf(HN(CH3)2)(N(CH3)2)3(NH2)", "formula": "HfC8H27N5", "face": "HfN(100)", "about": "Part of a network of reactions for the thermal atomic layer deposition of HfN on itself. The slab was cut from the crystal at rev-vdW-DF2's lattice (a = 4.529 Å), and is 6.9 Å thick, with its lowest 50% of atoms held and Hf and N outermost. In rev-vdW-DF2 it had the lowest surface energy of 6 endings with the film's own formula, of 6 low-index faces that aren't polar, each in its smallest cell. In rev-vdW-DF2's tests of this slab with Cl, CO and an adatom, a finer k-mesh than the energies' moved an energy of adsorption by up to 0.02 eV (1.1%), a wider cell (where the site was the same) by 0.01 eV (0.6%), and more held layers by 0.07 eV (3.0%), where the percentages are of those energies' mean size. Its low work function can bring the program's warning of density in the vacuum, but 7.5 Å more vacuum moved the energies of NH₃, NH₂ and Br by at most 0.001 eV (0.1% of their binding). Vibrations are taken on a rigid slab, so by the reduced mass the stretch of a bond to one of its N, other than H's, can be a quarter or more too low.", "method": "Plane-wave PAW DFT. rev-vdW-DF2 made the structures and vibrations, from starts that learned potentials proposed, and r²SCAN+rVV10, optB88-vdW and RPBE are single points on those structures. optB88-vdW is close kin to rev-vdW-DF2, so their agreement shows little, and RPBE has no dispersion, so it binds large fragments too weakly. A star marks what is adsorbed. Each fragment is alone in its cell on a clean face, where a film that grows is crowded and rough. Energies are electronic, with no zero-point energy unless they say so. The slab is Hf60N60, with its lowest 60 atoms held, in a cell of 1.54 nm² by 27.5 Å, with a dipole correction. Its k-mesh is 2×2 shifted for structures and 3×3 shifted for energies, which are extrapolated from a Gaussian smearing of 0.2 eV. Each energy had a search for lower electronic states. rev-vdW-DF2's also tested for a magnet, and the other methods have spin only where it found one. Free molecules and solids were relaxed in rev-vdW-DF2 too, in cells and meshes of their own, and each method has one cutoff for them and the slab. Atoms count as bonded within 1.22 times the sum of their covalent radii plus 0.1 Å, and hollows of different stacking aren't told apart. Wavenumbers are with the slab held still, so by the reduced mass the stretch of a bond to one of its atoms is too low, by up to about half where that atom is much the lighter.", "search": "The learned potential PET-MAD relaxed 112 starts, which were made by docking it at random sites. It then tried 96 changes to the lowest. Another learned potential relaxed 144 more starts. DFT relaxed 3 of the proposed structures.", "known_errors": ["Against 9 binding energies of H, O and small molecules on Ru, Rh and Ir, derived from measurements, the mean absolute error was 0.33 eV (29% of the mean size) in rev-vdW-DF2, 0.49 (43%) in r²SCAN+rVV10, 0.33 (29%) in optB88-vdW and 0.29 (25%) in RPBE. In rev-vdW-DF2, all of them were too strong. RPBE's error is mostly that of NH₃ and two alkanes, which it binds too weakly or not at all. In rev-vdW-DF2, 7 differences between them of over 0.2 eV (0.61 on average) were 25% off, and 100% had the right sign. So rev-vdW-DF2 missed our pass mark (0.2 eV and 25%, with differences under 50% off and 85% right in sign). Trends between faces are barely tested. No measured case had a halogen, a precursor or a large ligand, or was on Mo or a compound.", "In all 26 whole reactions that were checked against tabulated enthalpies (of metal halides, carbonyls and RuO₄), all four methods put the way from the gaseous precursor to the film too far uphill, by a mean 1.6 to 1.9 eV a molecule (47% to 57% of the mean size). Their spread doesn't show this error, and how it's shared among the steps is unknown.", "A random 75 early fragments were searched again, about three times as hard and from another seed. In rev-vdW-DF2 that found a state over 0.1 eV lower (3% of a mean formation energy) in 6 of them, by at most 0.8 eV. The larger ones among them had had about 50 to 65 starts on PET-MAD, where later ones have 112."], "first_starts_that_became_something_else_on_PET-MAD": {"Hf(N(CH3)2)3(NH2)* + HN(CH3)2*": 16, "Hf(HN(CH3)2)(N(CH3)2)2(NH2)* + N(CH3)2*": 4}, "formation_energy_eV": {"reaction": "Hf(solid) + 8 CH4(g) + 5 NH3(g) → Hf(HN(CH3)2)(N(CH3)2)3(NH2)* + 10 H2(g)", "rev-vdW-DF2": 1.2, "r²SCAN+rVV10": 1.25, "optB88-vdW": 0.49, "RPBE": 6.8, "range": "6.31 eV, 259% of their mean size (0.76 eV without RPBE)", "signs": "agree"}, "in_rev-vdW-DF2": {"bonded": "Hf to 4 Hf and 1 N; N to 1 Hf (×4)", "bonds_to_the_slab_Å": {"Hf1–N(s)": [2.15], "Hf1–Hf(s)": [3.11, 3.16, 3.18, 3.25], "N16–Hf(s)": [2.32], "N25–Hf(s)": [2.35], "N34–Hf(s)": [2.35], "N39–Hf(s)": [2.28]}, "own_bonds_Å": {"Hf1–N6": 2.48, "C2–N6": 1.48, "N6–C8": 1.48, "Hf1–N16": 2.43, "C12–N16": 1.47, "N16–C17": 1.47, "Hf1–N25": 2.41, "C21–N25": 1.47, "N25–C26": 1.47, "Hf1–N34": 2.35, "C30–N34": 1.47, "N34–C35": 1.47, "Hf1–N39": 2.24}, "bader_charge_e": -0.86, "bader_charges_e": {"Hf1": 2.03, "C2": 0.31, "N6": -1.01, "C8": 0.31, "C12": 0.31, "N16": -1.19, "C17": 0.31, "C21": 0.29, "N25": -1.2, "C26": 0.29, "C30": 0.3, "N34": -1.2, "C35": 0.3, "N39": -1.31}, "work_function_eV": {"clean": 2.87, "with_it": 1.99}, "d_band_centre_of_the_bonded_atoms_when_clean_eV": 1.44, "largest_move_of_a_slab_atom_Å": 0.16, "wavenumbers_cm-1": "46 63 65 71 84 93 103 117 130 135 143 152 159 168 180 180 190 200 206 212 220 231 238 242 254 256 265 269 319 336 346 356 360 395 405 411 415 429 437 499 527 570 589 600 649 877 884 890 899 957 994 996 1001 1007 1046 1055 1060 1064 1075 1079 1082 1101 1107 1109 1113 1165 1171 1180 1181 1231 1351 1358 1362 1379 1388 1389 1395 1402 1403 1409 1414 1419 1424 1431 1432 1437 1438 1444 1447 1452 1455 1460 1465 1473 1491 1539 2773 2776 2784 2791 2825 2827 2833 2833 2838 2857 2865 2893 2909 2911 2982 2987 3002 3010 3035 3047 3062 3075 3136 3154 3327 3379 3433", "poses_and_their_eV_above_it_on_the_structures_mesh": [["Hf to 4 Hf and 1 N; N to 1 Hf (×4)", 0.0], ["Hf to 4 Hf and 1 N; N to 1 Hf (×3)", 0.65]], "structure_Å": "Hf1 0.00 0.00 2.22; C2 1.11 -0.14 5.44; H3 1.87 -0.79 5.00; H4 0.97 -0.42 6.50; H5 1.46 0.90 5.40; N6 -0.15 -0.25 4.68; H7 -0.45 -1.23 4.71; C8 -1.20 0.55 5.36; H9 -2.17 0.38 4.87; H10 -0.95 1.61 5.28; H11 -1.28 0.28 6.42; C12 -2.84 -1.71 2.84; H13 -2.88 -1.59 3.95; H14 -3.33 -0.85 2.36; H15 -3.48 -2.59 2.62; N16 -1.48 -1.93 2.34; C17 -1.11 -3.23 2.91; H18 -1.97 -3.93 2.86; H19 -0.81 -3.18 3.99; H20 -0.29 -3.71 2.36; C21 3.43 -0.67 2.72; H22 3.52 -0.44 3.80; H23 4.20 -1.45 2.50; H24 3.69 0.23 2.16; N25 2.10 -1.18 2.34; C26 2.08 -2.55 2.87; H27 2.99 -3.10 2.56; H28 2.07 -2.59 3.98; H29 1.22 -3.10 2.50; C30 2.26 2.39 2.98; H31 2.21 2.40 4.09; H32 2.66 3.38 2.67; H33 2.99 1.63 2.68; N34 0.94 2.15 2.36; C35 0.15 3.30 2.82; H36 -0.81 3.38 2.31; H37 0.70 4.25 2.62; H38 -0.01 3.28 3.92; N39 -1.92 1.15 2.30; H40 -2.75 0.71 2.70; H41 -1.89 2.08 2.72; Hf(s) -2.06 1.22 0.02; Hf(s) 1.07 2.01 0.02; Hf(s) -1.28 -1.92 0.02; Hf(s) 1.87 -1.14 0.01; N(s) -0.10 0.04 0.07"}, "run_times": ["a search for a fragment's poses with the learned potential PET-MAD (161 atoms): 2,114 s on 16 vCPUs (AMD EPYC).", "relaxations with a learned potential, and not DFT (161 atoms): 39 s on one shared H100.", "rev-vdW-DF2 relaxation of a slab, 4 runs (120 to 161 atoms): 125 to 3,105 s each on 16 vCPUs (AMD EPYC, Intel Xeon).", "a run of the DFT code that needed more memory, 2 runs (120 to 161 atoms): 345 to 371 s each on 16 vCPUs (AMD EPYC).", "rev-vdW-DF2 single point on a slab, with a search for lower electronic states, 2 runs (120 to 161 atoms): 1,102 to 1,369 s each on 32 vCPUs (Intel Xeon).", "r²SCAN+rVV10 single point on a slab, with a search for lower electronic states, 2 runs (120 to 161 atoms): 994 to 1,131 s each on 16 vCPUs (Intel Xeon).", "optB88-vdW single point on a slab, with a search for lower electronic states, 2 runs (120 to 161 atoms): 259 to 323 s each on 16 vCPUs (AMD EPYC, Intel Xeon).", "RPBE single point on a slab, with a search for lower electronic states, 2 runs (120 to 161 atoms): 226 to 381 s each on 16 vCPUs (Intel Xeon).", "rev-vdW-DF2 single point on a slab, with a search for lower electronic states (120 atoms): 122 s on 16 vCPUs (AMD EPYC).", "rev-vdW-DF2 force constants of an adsorbate by finite differences in the DFT code, 7 runs (161 atoms): 1,626 to 5,018 s each on 16 vCPUs (AMD EPYC, Intel Xeon)."]}